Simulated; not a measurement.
{"material": "amorphous InGaZnO₄", "defect": "Tl in place of In", "method": "These results are calculated by density functional theory, in the hybrid HSE06 unless a key names another functional. The film is modelled by 6 periodic cells, with no surface, which were chosen from 8 for a low energy and a wide gap. First the learned potential PET-MAD-S 1.6 quenched them from the melt at about 60 K/ps, with springs to keep hot anions from pairing. r²SCAN then aged each by keeping whichever of over 100 local disturbances lowered it, and r²SCAN+rVV10 relaxed it to zero stress. Plain r²SCAN then relaxed its atoms once more. Each site is a random In atom of a cell. The film only relaxes about the defect, and isn't melted or annealed with it, so an impurity that was there during growth may be bonded otherwise. Our plane-wave PAW DFT code relaxed each charge at fixed volume and spin, first in r²SCAN (500 eV) from distorted starts and from the neighbouring charges' structures, and then in HSE06 (450 eV) from the best of those, at the k-point (¼, ¼, ¼), with Γ too for the band edges. Spin–orbit coupling and zero-point motion are left out. Charged cells have Kumagai and Oba's correction, and vertical levels that of Gake et al., both in our own code, with the film's dielectric constants from perturbation theory in r²SCAN, at Γ in one to three of its cells.", "known_error": "In our tests, mostly on vacancies, H and main-group guests in oxides and nitrides, a site's thermodynamic level in HSE06 moved by 0.05 eV in VASP at the same structures (root mean square), by 0.2 in a cell four times as large, and by 0.2 with 60% more starts, which moved a mean of six sites by 0.1. Most hardly moved, and a few by 1 eV or more. Those starts moved HSE06's vertical levels by 0.4 eV, and formation energies in both HSE06 and r²SCAN by 0.2, apart from two sites in Si₃N₄. Where we compared them, HSE06's gaps of such cells lay from about 1.5 eV under measured ones (SiO₂ and AlN) to about 1 over (Nb₂O₅), so whether a level near an edge is in a real film's gap isn't settled.", "check_against_measurements": "In HSE06, eleven vertical levels in amorphous oxides were 0.9 eV from measured absorption, photoemission and detrapping energies (root mean square), which misses our bar of 0.6, though an absorption also has the attraction that these leave out. The error in a change was 1.2 eV, against 2.1 for predicting none. HSE06's thermodynamic levels in two silicate glasses failed against redox potentials in melts: under 80% of pairs were in order, and changes were worse than predicting none. A melt compensates each charge and these cells don't, and the errors follow the defect's charge, by about 1 eV for each unit.", "definitions": "A level is the Fermi level at which two relaxed charges are equal in energy, whatever barrier lies between them. A vertical level keeps the atoms of its first charge, and has no attraction between electron and hole. Each method's edges are its own highest filled and lowest empty levels of the same cell with nothing added. They can be tail states, and they and the film's own traps can lie on the miscoordinated atoms that a fast quench leaves. U is the level at which a charge gains an electron less that at which it loses one. It is given only at sites where every carrier is on or beside the defect, and the spin on the Tl changes in both steps with no bond between anions made or broken, so its mean needn't be the difference of the mean levels. A carrier counts as spread if under about half of it lies in a sphere of 15 atoms' volume. So small a cell can't hold a shallow, hydrogen-like state. A state with no unpaired electron is spin-restricted. Each method has its own state of each charge, which is the lowest that it found, except that one with a spread carrier has to be 0.7 eV lower to count, and one with a carrier trapped elsewhere 0.5 eV. Charges that weren't tried can be lower, as the film itself can trap further carriers. A bond is any contact within 0.45 Å of the covalent radii's sum that no third atom bridges at over 80°. Formation energies have the Fermi level at the method's own valence edge, and exchange atoms with hcp Tl and tetragonal In. They leave out what the glass itself gained, where undoing the defect shows a gain. If the Tl held all the change, its formal valence would be the charge plus 3. An atom's spin or share is that in its Voronoi cell.", "charges_tried": ["+1", "0", "−1", "−2"], "site": "3 of 6", "place_angstrom": [4.36, 10.01, 8.98], "bonds_of_the_In_that_was_there_in_r2scan": "O at 2.11, O at 2.14, O at 2.16, O at 2.17, O at 2.17, O at 2.46 Å", "the_host_cells_atoms_by_number_of_bonds_in_r2scan": {"Ga": {"4": 9, "5": 6}, "In": {"5": 5, "6": 10}, "O": {"3": 24, "4": 36}, "Zn": {"4": 10, "5": 5}}, "structure_before_relaxing_made_from_the_r2scan_host": {"lattice_angstrom": [[11.193, -0.262, -0.136], [-0.263, 10.803, -0.078], [-0.131, -0.079, 10.673]], "positions_angstrom": {"Ga1": [0.13, 7.38, 0.63], "Ga2": [2.57, 9.74, 6.59], "Ga3": [3.86, 1.04, 4.49], "Ga4": [5.54, 6.13, 0.78], "Ga5": [6.96, 1.76, 7.5], "Ga6": [9.32, 9.32, 11.38], "Ga7": [7.17, 3.53, 2.09], "Ga8": [4.3, 9.15, 3.38], "Ga9": [9.48, 0.46, 6.67], "Ga10": [1.56, 3.1, 3.45], "Ga11": [9.74, 8.74, 3.86], "Ga12": [3.21, 8.13, 0.65], "Ga13": [6.94, 7.1, 3.56], "Ga14": [5.36, 2.3, 10.32], "Ga15": [8.97, 8.47, 6.85], "In16": [2.09, 1.77, 6.79], "In17": [7.76, 2.2, 4.61], "In18": [4.68, 3.79, 7.03], "In19": [1.55, 6.71, 3.29], "In20": [4.29, 6.9, 5.77], "In21": [10.52, 3.91, 1.05], "In22": [4.56, 4.21, 3.6], "In23": [0.8, 10.43, 9.0], "In24": [10.08, 5.67, 8.34], "In25": [3.47, 1.12, 1.37], "In26": [7.38, 5.16, 6.05], "In27": [1.71, 4.87, 6.41], "In28": [6.05, 9.75, 5.97], "In29": [10.47, 2.58, 8.89], "O30": [6.67, 5.79, 10.16], "O31": [5.87, 8.57, 9.52], "O32": [6.16, 5.68, 4.44], "O33": [0.9, 1.2, 2.87], "O34": [2.98, 0.22, 8.07], "O35": [9.38, 7.53, 10.98], "O36": [10.04, 7.03, 6.79], "O37": [8.85, 4.21, 4.88], "O38": [2.71, 8.86, 9.72], "O39": [5.22, -0.16, 4.45], "O40": [5.42, 5.82, 7.2], "O41": [2.51, 4.77, 2.8], "O42": [8.6, 4.72, 1.95], "O43": [3.66, 4.84, 5.39], "O44": [9.15, 9.92, 8.02], "O45": [8.77, 7.16, 3.83], "O46": [5.62, 4.69, 1.85], "O47": [3.22, 7.77, 4.12], "O48": [0.42, 6.83, 9.6], "O49": [-0.2, 3.56, 3.12], "O50": [3.35, 2.34, 3.22], "O51": [8.77, 1.85, 7.92], "O52": [-0.13, 6.12, 1.99], "O53": [9.45, 4.27, 9.84], "O54": [0.45, 5.91, 4.91], "O55": [8.03, 5.49, 7.95], "O56": [7.86, 10.2, 0.2], "O57": [9.86, 1.55, 5.19], "O58": [4.2, 8.91, 6.79], "O59": [9.37, 9.59, 5.44], "O60": [5.9, 2.95, 8.68], "O61": [3.92, 3.08, 0.32], "O62": [7.15, 2.77, 0.35], "O63": [11.04, 4.04, 7.35], "O64": [5.83, 8.32, 4.36], "O65": [7.58, 0.6, 5.98], "O66": [0.3, 1.29, 7.91], "O67": [6.65, 3.17, 6.26], "O68": [9.58, 9.92, 2.47], "O69": [3.78, 6.37, 0.36], "O70": [10.19, 1.86, 0.18], "O71": [6.25, 0.13, 8.1], "O72": [2.97, 10.47, 2.74], "O73": [1.63, 8.0, 1.54], "O74": [8.46, 1.89, 2.61], "O75": [1.28, 3.08, 5.32], "O76": [-0.26, 9.97, 10.75], "O77": [1.03, 9.05, 7.35], "O78": [1.89, 1.07, 10.51], "O79": [2.33, 6.77, 6.89], "O80": [4.07, 2.02, 6.03], "O81": [2.71, 3.54, 7.93], "O82": [0.37, 8.59, 4.12], "O83": [4.63, 8.82, 1.57], "O84": [7.16, 8.22, 7.02], "O85": [6.14, 2.79, 3.45], "O86": [6.78, 7.31, 1.72], "O87": [5.08, 0.62, 0.07], "O88": [1.14, 3.99, 0.0], "O89": [2.34, 0.1, 5.33], "Zn90": [9.83, 5.36, 3.58], "Zn91": [2.28, 2.82, 9.67], "Zn92": [7.39, 9.79, 8.87], "Zn93": [10.49, 3.36, 5.53], "Zn94": [0.44, 1.03, 1.0], "Zn95": [2.74, 4.76, 0.84], "Zn96": [8.29, 6.26, 0.84], "Zn97": [6.44, 6.92, 8.48], "Zn98": [6.34, 9.05, 0.74], "Zn99": [7.48, 4.16, 9.4], "Zn100": [1.2, 10.24, 3.52], "Zn101": [8.39, 1.27, 0.77], "Zn102": [10.22, 1.29, 3.25], "Zn103": [0.48, 7.66, 5.94], "Zn104": [1.86, 7.53, 8.55], "Tl105": [4.36, 10.01, 8.98]}}, "gap_in_hse06_ev": 2.7, "gap_in_r2scan_ev": 1.5, "levels": [{"charges": "+1/0", "above_valence_edge_in_hse06_ev": 0.53, "below_conduction_edge_in_hse06_ev": 2.18, "above_valence_edge_in_r2scan_ev": -0.09, "notes_on_hse06": ["Here a carrier lies mainly on the film's atoms beyond the defect's first neighbours at charge +1, in a trap that the film has anyway or that the defect made."]}, {"charges": "0/−1", "above_valence_edge_in_hse06_ev": 3.28, "below_conduction_edge_in_hse06_ev": -0.57, "above_valence_edge_in_r2scan_ev": 2.23, "notes_on_hse06": ["Here it lies above the conduction edge, so charge −1 is at best metastable."]}, {"charges": "−1/−2", "above_valence_edge_in_hse06_ev": 2.95, "below_conduction_edge_in_hse06_ev": -0.25, "above_valence_edge_in_r2scan_ev": 2.05, "notes_on_hse06": ["Here it lies above the conduction edge, so charge −2 is at best metastable."]}, {"charges": "0/−2", "above_valence_edge_in_hse06_ev": 3.11, "below_conduction_edge_in_hse06_ev": -0.41, "above_valence_edge_in_r2scan_ev": 2.14, "notes_on_hse06": ["Here it lies above the conduction edge, so charge −2 is at best metastable."]}], "vertical_levels": [{"from_charge": "−1", "to_charge": "0", "above_valence_edge_in_hse06_ev": 2.38, "below_conduction_edge_in_hse06_ev": 0.32}, {"from_charge": "−2", "to_charge": "−1", "above_valence_edge_in_hse06_ev": 1.67, "below_conduction_edge_in_hse06_ev": 1.03}], "u_by_charge_in_hse06_ev": {"−1": -0.32}, "states_in_hse06": [{"charge": "+1", "unpaired_electrons": 1, "carriers": "some trapped elsewhere in the film", "lowest_of_the_charges_tried_at_fermi_levels": "below 0.53 eV", "formation_energy_in_r2scan_ev": 2.85, "correction_included_in_hse06_ev": 0.17, "bonds_of_the_added_Tl": "O at 2.17, O at 2.20, O at 2.20, O at 2.21, O at 2.24 Å", "atoms_with_most_spin": [{"atom": "O49", "spin": 0.65, "from_the_added_atom_angstrom": 7.8, "bonds": "Ga at 1.88, In at 2.14, Zn at 2.29 Å"}, {"atom": "O33", "spin": 0.28, "from_the_added_atom_angstrom": 6.2, "bonds": "Zn at 1.97, Zn at 2.00, Ga at 2.07, Zn at 2.14 Å"}], "other_minima": [{"uncorrected_energy_over_this_in_hse06_ev": 0.44, "unpaired_electrons": 1}], "unpaired_electrons_tried_in_either_method": [1], "starts": {"HSE06": 3, "r²SCAN": 15}, "largest_force_ev_per_angstrom": 0.03, "relaxed_positions_of_atoms_that_moved_over_0.15_angstrom": {"Ga9": [9.34, 0.41, 6.6], "O49": [-0.11, 3.4, 3.04], "O66": [0.42, 1.36, 8.04], "O87": [5.19, 0.68, 0.18], "Zn102": [10.14, 1.09, 3.28]}}, {"charge": "0", "unpaired_electrons": 0, "lowest_of_the_charges_tried_at_fermi_levels": "above 0.53 eV", "formation_energy_in_r2scan_ev": 2.76, "bonds_of_the_added_Tl": "O at 2.16, O at 2.19, O at 2.21, O at 2.22, O at 2.23 Å", "unpaired_electrons_tried_in_either_method": [0], "starts": {"HSE06": 1, "r²SCAN": 10}, "largest_force_ev_per_angstrom": 0.017, "relaxed_positions_of_atoms_that_moved_over_0.15_angstrom": {"O64": [5.98, 8.51, 4.17], "O66": [0.39, 1.33, 8.02], "O87": [5.16, 0.69, 0.18]}}, {"charge": "−1", "unpaired_electrons": 1, "carriers": "on or beside the defect", "formation_energy_in_r2scan_ev": 4.99, "correction_included_in_hse06_ev": 0.11, "bonds_of_the_added_Tl": "O at 2.23, O at 2.32, O at 2.33, O at 2.34, O at 2.38 Å", "atoms_with_most_spin": [{"atom": "Tl105", "spin": 0.28}, {"atom": "O38", "spin": 0.1, "from_the_added_atom_angstrom": 2.3, "bonds": "Ga at 1.83, Zn at 1.93, Tl at 2.34, In at 2.35 Å"}], "unpaired_electrons_tried_in_either_method": [1], "starts": {"HSE06": 1, "r²SCAN": 15}, "largest_force_ev_per_angstrom": 0.03, "relaxed_positions_of_atoms_that_moved_over_0.15_angstrom": {"O31": [6.13, 8.47, 9.51], "O32": [6.09, 5.86, 4.49], "O38": [2.5, 8.84, 9.76], "O47": [3.37, 7.67, 4.0], "O58": [4.21, 8.84, 6.58], "O64": [6.06, 8.61, 4.07], "O84": [7.14, 8.07, 6.78], "O87": [5.26, 0.78, 0.35], "Tl105": [4.4, 10.07, 9.19]}}, {"charge": "−2", "unpaired_electrons": 0, "carriers": "on or beside the defect", "formation_energy_in_r2scan_ev": 7.04, "correction_included_in_hse06_ev": 0.57, "bonds_of_the_added_Tl": "O at 2.44 Å", "other_minima": [{"uncorrected_energy_over_this_in_hse06_ev": 0.14, "unpaired_electrons": 0}], "unpaired_electrons_tried_in_either_method": [0, 2], "starts": {"HSE06": 2, "r²SCAN": 17}, "largest_force_ev_per_angstrom": 0.043, "relaxed_positions_of_atoms_that_moved_over_0.15_angstrom": {"Ga1": [0.04, 7.15, 0.63], "Ga4": [5.34, 6.47, 0.78], "Ga7": [6.81, 3.8, 1.86], "Ga8": [4.31, 9.04, 3.2], "Ga9": [9.65, 0.56, 6.8], "Ga12": [2.95, 8.33, 0.76], "Ga14": [5.66, 1.75, 10.13], "Ga15": [8.84, 8.53, 6.76], "In21": [10.4, 3.82, 1.1], "In22": [4.42, 4.25, 3.56], "In25": [3.67, 0.99, 1.34], "In28": [6.09, 9.75, 5.59], "O30": [6.46, 5.71, 10.21], "O31": [6.59, 8.42, 9.6], "O32": [6.08, 5.94, 4.49], "O34": [2.89, 0.29, 7.96], "O38": [2.25, 8.91, 9.86], "O39": [5.06, -0.11, 4.1], "O41": [2.39, 4.68, 2.74], "O42": [8.43, 4.71, 1.87], "O46": [5.33, 4.96, 1.84], "O47": [3.37, 7.54, 3.93], "O48": [0.39, 6.64, 9.6], "O52": [-0.25, 5.96, 2.04], "O54": [0.52, 5.88, 5.05], "O56": [8.0, 10.29, 0.39], "O58": [4.21, 8.95, 6.23], "O61": [4.26, 2.66, 0.15], "O64": [6.08, 8.67, 3.85], "O65": [7.33, 0.68, 6.05], "O68": [9.89, 9.79, 2.49], "O69": [3.55, 6.48, 0.15], "O71": [6.47, 0.61, 8.79], "O72": [2.84, 9.97, 2.22], "O73": [1.46, 7.74, 1.61], "O74": [8.47, 1.52, 2.86], "O76": [-0.36, 10.11, 10.64], "O79": [2.45, 6.69, 7.03], "O83": [4.67, 8.36, 1.42], "O84": [7.06, 8.16, 6.63], "O85": [6.13, 3.02, 3.38], "O87": [5.46, 0.27, 0.56], "Zn90": [9.62, 5.34, 3.45], "Zn91": [2.51, 2.8, 9.79], "Zn92": [7.55, 10.03, 9.08], "Zn95": [2.47, 5.04, 0.77], "Zn96": [8.17, 6.28, 0.66], "Zn98": [6.28, 9.32, 0.72], "Zn100": [1.26, 10.16, 3.41], "Zn101": [8.39, 1.33, 0.99], "Zn102": [10.23, 1.06, 3.41], "Tl105": [4.53, 9.48, 8.84]}}]}